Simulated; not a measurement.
{"formula": "TaH2", "space_group": "Fm-3m", "property": "relaxed structure and formation energy", "method": {"name": "r²SCAN", "program": "dft", "known_error": "On compounds other than oxides and halides in our tests, it missed measured formation enthalpies by 0.06 eV per atom and volumes by 1.6% on average. Its competing phases and elements may have used one too. Put on one zero, their energies agreed within 0.13 meV per atom in nine of ten, but about one magnetic run in fifty ended in another state."}, "notes": ["A learned potential took the relaxation's first steps, and DFT finished it. No distortion of lower symmetry was looked for, except any that an order of spins or orbitals brings, so the crystal may be unstable against one.", "The values with spin–orbit coupling rest on a further run, with no atom moved. All the others leave it out.", "The hull is built from a list of measured and predicted phases of these elements, in the same method. Most of those were relaxed by a learned potential and then loosely by DFT, which in a few left the potential's cell as it was.", "In our tests the cohesive energies of 22 transition metals missed by 0.4 eV per atom on average, and a compound carries its elements' errors in proportion.", "The states at the Fermi level are averaged over about 0.1 eV.", "The formation energy leaves out zero-point energy, which matters with so much hydrogen.", "The formation energy is relative to bcc Ta and H₂ molecules.", "A real form can lie above another if it is made at high pressure or temperature. DFT can also misrank two forms, as r²SCAN puts rutile above anatase, and hcp Co above bcc."], "values": {"formation_energy_eV_per_atom": -0.112, "energy_above_hull_meV_per_atom": 45, "cohesive_energy_eV_per_atom": 4.32, "band_gap_eV": 0.0, "states_at_fermi_level_per_eV_per_atom": 0.34, "unenhanced_sommerfeld_coefficient_mJ_per_K2_per_mol_of_atoms": 0.81, "density_g_per_cm3": 13.24, "volume_Å3_per_atom": 7.65, "magnetic_order": "none", "formation_energy_with_spin_orbit_eV_per_atom": -0.108, "band_gap_with_spin_orbit_eV": 0.0, "states_at_fermi_level_with_spin_orbit_per_eV_per_atom": 0.35, "dimensions_of_bonding": 3, "is_polar": false, "nearest_neighbours_Å": {"Ta–H": 1.95}, "neighbours": {"Ta": "8 H at 1.95 Å and 12 Ta at 3.19 Å [TaH₈ cube]", "H": "4 Ta at 1.95 Å"}, "lowest_mixture_of_other_formulas": [{"formula": "Ta3H8", "space_group": "Pm-3m", "share_of_atoms": 0.733, "formation_energy_eV_per_atom": -0.138, "structure_is_by_analogy": true}, {"formula": "TaH", "space_group": "Cccm", "share_of_atoms": 0.267, "formation_energy_eV_per_atom": -0.209, "structure_is_from": "OQMD"}], "energy_above_that_mixture_meV_per_atom": 45}, "structure": {"cell": {"a": 4.511}, "sites": [["Ta", "4a", 0, 0, 0], ["H", "8c", 0.25, 0.25, 0.25]], "relaxed_in": "r²SCAN", "before_relaxation": {"source": "a calculated one from the Materials Project", "space_group": "Fm-3m", "cell": {"a": 4.516}, "sites": [["Ta", "4a", 0, 0, 0], ["H", "8c", 0.25, 0.25, 0.25]]}}, "notes_on_the_results": {"notes": ["Through its 8 H, Ta shares edges with 12 Ta.", "Another structure of this formula, one from OQMD in space group P6_3mc, lies 35 meV per atom below the crystal. That structure has a formation energy of −0.147 eV per atom and 7.7 Å³ per atom, and is listed with 6 atoms in its primitive cell. On its own mesh of k-points, that structure's gap is zero in r²SCAN.", "The relaxed crystal is itself among the listed phases, one from the Materials Project, and the Materials Project or the COD lists a sample in its space group.", "No lower state came from starting with parallel or opposed spins. The first, coarse run had moments, which died in the relaxation."]}, "run_times": {"relaxation_and_ground_state": ["r²SCAN single point, 8 runs: from 3 s (3 atoms, 11×11×11 k-mesh, light settings) to 6 s (6 atoms, 864 k-points, spin-polarised, light settings) on 4 vCPUs (AMD EPYC), summing to 34 s.", "r²SCAN relaxation, 3 runs (3 atoms): from 6 s (12×12×12 k-mesh, spin-polarised, 5 steps) to 7 s (21×21×21 k-mesh, 4 steps) on 4 vCPUs (AMD EPYC), summing to 20 s.", "r²SCAN single point with band energies (3 atoms, 12×12×12 k-mesh, bands at 298 k-points): 5 s on 4 vCPUs (AMD EPYC).", "r²SCAN single point with density of states (3 atoms, 18×18×18 k-mesh): 7 s on 4 vCPUs (AMD EPYC).", "r²SCAN+SOC single point with density of states (3 atoms, 18×18×18 k-mesh): 8 s on 4 vCPUs (AMD EPYC).", "Together these used 4.9 vCPU-minutes."]}}